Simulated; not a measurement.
{"formula": "Sr2IrSbN", "space_group": "P4/mmm", "property": "Mössbauer parameters", "of": {"nucleus": "193Ir"}, "method": {"name": "r²SCAN+rVV10", "program": "dft", "known_error": "These runs use's own PAW data, which differ from the ground state's."}, "notes": ["Spin–orbit coupling is left out, which can move the gradients at and beside Ir and Sb. In our tests it moved some heavy elements' by next to nothing, and Bi's in Bi₂Se₃ by over half."], "structure": {"cell": {"a": 5.707, "c": 3.702}, "sites": [["Sr", "2e", 0, 0.5, 0.5], ["Ir", "1a", 0, 0, 0], ["Sb", "1c", 0.5, 0.5, 0], ["N", "1b", 0, 0, 0.5]], "relaxed_in": "r²SCAN+rVV10", "starting_structure": "a calculated one from the Alexandria database"}, "values": {"sites": {"Ir": {"isomer_shift_mm_per_s": 2.01, "quadrupole_splitting_mm_per_s": -9.41, "Vzz_1e21_V_per_m2": -61.0, "asymmetry": 0, "Vzz_axis": "along c (towards a neighbouring N)"}}}, "ground_state": {"method": "r²SCAN+rVV10", "program": "dft", "energy_above_hull_meV_per_atom": 76, "magnetic_order": "none"}, "notes_on_the_results": {"notes": ["The parameters are for atoms at rest. Velocities are for the γ ray of 73 keV. The splitting has the sign of eQVzz, for the ground level's tabulated quadrupole moment Q of +751 mb (Stone, IAEA, INDC(NDS)-0833, 2021).", "By Löwdin's projections in the DFT code, Ir's d orbitals hold 7.73 electrons, and dxy + dx²−y² − (dxz + dyz)/2 − dz² is +1.08, with z along the axis of Vzz. These counts move charge from anions to cations, so they compare only between sites with like neighbours, and to about 0.03 electron. A positive imbalance makes Vzz more positive, but uneven p orbitals, which aren't counted, often outweigh it.", "The isomer shift is against Ir metal, from the density at the nucleus by a straight line that is fitted to the measured shifts of 7 sites. So few sites make the known error itself unsure, and five of them are complex ions, which we calculated in salts of our own choice."]}, "run_times": {"this_property": ["r²SCAN+rVV10 single point with electric field gradients (5 atoms, 3,200 k-points): 36 s on 4 vCPUs (Intel Xeon).", "r²SCAN+rVV10 single point with electric field gradients on a coarser k-mesh as a check (5 atoms, 1,536 k-points): 48 s on 4 vCPUs (Intel Xeon).", "r²SCAN+rVV10 single point (5 atoms, 720 k-points): 30 s on 4 vCPUs (Intel Xeon).", "Together these used 7.6 vCPU-minutes."]}}